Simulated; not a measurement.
{"formula": "Rb4BaU3O12", "space_group": "Im-3m", "property": "relaxed structure and formation energy", "method": {"name": "r²SCAN", "program": "dft", "known_error": "On compounds of Pa to Cm in our tests, with or without rVV10, it missed over 50 measured formation enthalpies by 0.07 to 0.08 eV per atom and 147 volumes by 2.2% on average. Its competing phases and elements may have used any of our builds. Put on one zero, their energies agreed within 0.13 meV per atom in nine of ten, but about one magnetic run in fifty ended in another state."}, "notes": ["A learned potential took the relaxation's first steps, and DFT finished it. No distortion of lower symmetry was looked for, except any that an order of spins or orbitals brings, so the crystal may be unstable against one.", "The values with spin–orbit coupling rest on a further run, with no atom moved. All the others leave it out. With Pa to Cm we haven't tested the coupling's effect on the formation energy against measurement, and it can differ much between functionals and between programs.", "The hull is built from a list of measured and predicted phases of these elements, in the same method. Most of those were relaxed by a learned potential and then loosely by DFT, which in a few left the potential's cell as it was.", "In our tests the cohesive energies of Th to Cm missed by up to 1 eV per atom.", "A label such as O1 counts that element's sites, in the structure's order.", "The formation energy is relative to bcc Rb, bcc Ba, α-U and O₂ molecules.", "Our list of phases has no other structure of this formula, so none was compared.", "Uranium has no stable isotope, so this crystal is radioactive.", "Where empty 5f levels set the gap, that in r²SCAN can be far narrower than a hybrid functional's, and we haven't tested it against measurement.", "With spin–orbit coupling a gap in r²SCAN is usually too narrow, so it needn't be nearer the real one than the gap without."], "structure": {"cell": {"a": 8.884}, "sites": [["Rb", "8c", 0.25, 0.25, 0.25], ["Ba", "2a", 0, 0, 0], ["U", "6b", 0, 0.5, 0.5], ["O", "12d", 0.25, 0, 0.5], ["O", "12e", 0.2854, 0, 0]], "relaxed_in": "r²SCAN", "before_relaxation": {"source": "a calculated one from the Alexandria database", "space_group": "Im-3m", "cell": {"a": 8.97}, "sites": [["Rb", "8c", 0.25, 0.25, 0.25], ["Ba", "2a", 0, 0, 0], ["U", "6b", 0, 0.5, 0.5], ["O", "12d", 0.25, 0, 0.5], ["O", "12e", 0.2854, 0, 0]]}}, "values": {"formation_energy_eV_per_atom": -3.003, "energy_above_hull_meV_per_atom": 20, "cohesive_energy_eV_per_atom": 5.78, "band_gap_eV": 2.2, "gap_is_direct": false, "least_direct_gap_eV": 2.27, "density_g_per_cm3": 6.56, "volume_Å3_per_atom": 17.53, "magnetic_order": "none", "formation_energy_with_spin_orbit_eV_per_atom": -3.034, "band_gap_with_spin_orbit_eV": 1.64, "least_direct_gap_with_spin_orbit_eV": 1.71, "dimensions_of_bonding": 3, "is_polar": false, "nearest_neighbours_Å": {"U–O": 1.91, "Ba–O": 2.54, "Rb–O": 3.14}, "neighbours": {"Rb": "12 O (6 at 3.14 and 6 at 3.16 Å) [RbO₁₂ cuboctahedron]", "Ba": "6 O at 2.54 Å [BaO₆ octahedron]", "U": "6 O (2 at 1.91 and 4 at 2.22 Å, the nearest two 180° apart) [UO₆ octahedron, uneven bonds]", "O1": "2 U at 2.22 Å (180° apart) and 4 Rb at 3.14 Å", "O2": "1 U at 1.91 Å, 1 Ba at 2.54 Å and 4 Rb at 3.16 Å"}, "shortest_distances_of_other_pairs_Å": {"Rb–Ba": 3.85, "Rb–U": 3.85}, "lowest_mixture_of_other_formulas": [{"formula": "Rb2UO4", "space_group": "I4/mmm", "share_of_atoms": 0.7, "formation_energy_eV_per_atom": -2.842, "structure_is_from": "the Materials Project"}, {"formula": "BaUO4", "space_group": "Pbcm", "share_of_atoms": 0.3, "formation_energy_eV_per_atom": -3.444, "structure_is_from": "the Materials Project"}], "energy_above_that_mixture_meV_per_atom": 20}, "notes_on_the_results": {"notes": ["Through its 6 O, Ba shares corners with 6 U. Through its 6 O, U shares corners with 2 Ba and 4 U (U–O–U 180°). That count leaves out Rb.", "No moments survive from a start with parallel spins.", "The band gap is indirect, from Γ to H. The least direct gap lies at Γ."]}, "run_times": {"relaxation_and_ground_state": ["The learned potential PET-OMat, first guess at the structure, which DFT may not use (20 atoms): 11 s on 4 vCPUs (AMD EPYC).", "r²SCAN single point, 3 runs (20 atoms): from 5 s (3×3×3 k-mesh) to 18 s (5×5×5 k-mesh) on 4 vCPUs (AMD EPYC), summing to 34 s.", "r²SCAN relaxation (20 atoms, 3×3×3 k-mesh, 4 steps): 34 s on 4 vCPUs (Intel Xeon).", "r²SCAN single point with band energies, 2 runs (20 atoms, 3×3×3 k-mesh): 6 s (bands at 4 k-points) and 14 s (bands at 20 k-points) on 4 vCPUs (AMD EPYC).", "r²SCAN+SOC single point with band energies, 2 runs (20 atoms, 3×3×3 k-mesh): 7 s (with a search for the band edges over many further k-points) and 19 s (bands at 8 k-points) on 16 vCPUs (AMD EPYC).", "Together these used 14 vCPU-minutes."]}}